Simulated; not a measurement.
{"formula": "BiMgMnO6", "space_group": "P-1", "property": "relaxed structure and formation energy", "method": {"name": "r²SCAN", "program": "dft", "known_error": "On oxides and halides in our tests, it missed measured formation enthalpies by 0.07 eV per atom and volumes by 1% on average. Its competing phases and elements may have used any of our builds. Put on one zero, their energies agreed within 0.13 meV per atom in nine of ten, but about one magnetic run in fifty ended in another state."}, "notes": ["A learned potential took the relaxation's first steps, and DFT finished it. No distortion of lower symmetry was looked for, except any that an order of spins or orbitals brings, so the crystal may be unstable against one.", "The values with spin–orbit coupling rest on a further run, with no atom moved and the spins started along c. All the others leave it out. In our tests on four compounds of Pb, formation energies lay 0.12 eV per atom below measured enthalpies on average without the coupling, and 0.03 below with it.", "The hull is built from a list of measured and predicted phases of these elements, in the same method. Most of those were relaxed by a learned potential and then loosely by DFT, which in a few left the potential's cell as it was.", "In our tests the cohesive energies of 22 transition metals missed by 0.4 eV per atom on average, and a compound carries its elements' errors in proportion.", "Without spin–orbit coupling, which lowers free atoms of Tl, Pb, Bi and Po, the cohesive energy is too high.", "A label such as Bi1 counts that element's sites, in the structure's order.", "Our list of phases has no other structure of this formula, so none was compared.", "r²SCAN can choose the wrong magnetic order, or give one to a crystal that really has none."], "caution": "Some of these results are doubtful; see the notes after them.", "values": {"formation_energy_eV_per_atom": -1.544, "energy_above_hull_meV_per_atom": 193, "cohesive_energy_eV_per_atom": 4.24, "band_gap_eV": 0.27, "gap_is_direct": false, "least_direct_gap_eV": 0.36, "density_g_per_cm3": 6.31, "volume_Å3_per_atom": 11.23, "magnetic_order": "ferrimagnetic", "kind_of_order_is_decided_in_this_method": true, "net_moment_μB_per_formula_unit": 1.0, "formation_energy_with_spin_orbit_eV_per_atom": -1.493, "band_gap_with_spin_orbit_eV": 0.27, "dimensions_of_bonding": 3, "is_polar": false, "nearest_neighbours_Å": {"Mn–O": 1.85, "Mg–O": 2.06, "Bi–O": 2.08}, "neighbours": {"Bi1 and Bi2": "6 O at 2.08 to 2.17 Å [BiO₆ octahedron, angles 76 to 102°]", "Mg1, Mg2 and Mg3": "6 O at 2.06 to 2.26 Å [MgO₆ octahedron, angles 83 to 98°]", "Mn1 and Mn2": "6 O at 1.85 to 1.95 Å [MnO₆ octahedron, angles 83 to 98°]", "O1, O2, O3, O4, O5, O6, O7, O8, O9, O10, O11 and O12": "1 Mn at 1.85 to 1.95 Å, 1 Mg at 2.06 to 2.26 Å and 1 Bi at 2.08 to 2.17 Å"}, "shortest_distances_of_other_pairs_Å": {"Bi–Mn": 2.97, "Mg–Mn": 3.6, "Bi–Mg": 3.62}, "lowest_mixture_of_other_formulas": [{"formula": "Mg2MnO4", "space_group": "P4_122", "share_of_atoms": 0.389, "formation_energy_eV_per_atom": -2.623, "structure_is_by_analogy": true}, {"formula": "Bi3Mn3O11", "space_group": "Pn-3", "share_of_atoms": 0.315, "formation_energy_eV_per_atom": -1.685, "structure_is_by_analogy": true}, {"formula": "BiO2", "space_group": "C2/c", "share_of_atoms": 0.167, "formation_energy_eV_per_atom": -1.1, "structure_is_from": "the Materials Project"}, {"formula": "O2", "space_group": "C2/m", "share_of_atoms": 0.13, "formation_energy_eV_per_atom": -0.028, "structure_is_from": "the Materials Project"}], "energy_above_that_mixture_meV_per_atom": 193}, "structure": {"cell": {"a": 5.194, "b": 9.063, "c": 9.821, "alpha": 65.13, "beta": 75.72, "gamma": 89.09}, "sites": [["Bi", "2i", 0.1127, 0.4565, 0.7543], ["Bi", "2i", 0.3759, 0.0381, 0.2532], ["Mg", "1a", 0, 0, 0], ["Mg", "1e", 0.5, 0.5, 0], ["Mg", "2i", 0.251, 0.2502, 0.5015], ["Mn", "2i", 0.1382, 0.789, 0.7493], ["Mn", "2i", 0.3726, 0.7112, 0.2508], ["O", "2i", 0.0139, 0.6978, 0.6369], ["O", "2i", 0.0151, 0.6535, 0.37], ["O", "2i", 0.0363, 0.9998, 0.6207], ["O", "2i", 0.2143, 0.8918, 0.8646], ["O", "2i", 0.2275, 0.5831, 0.8687], ["O", "2i", 0.23, 0.2674, 0.1237], ["O", "2i", 0.267, 0.235, 0.8789], ["O", "2i", 0.2785, 0.9163, 0.1303], ["O", "2i", 0.2907, 0.6129, 0.1307], ["O", "2i", 0.4685, 0.8004, 0.3724], ["O", "2i", 0.4735, 0.5026, 0.3807], ["O", "2i", 0.4894, 0.8458, 0.6296]], "relaxed_in": "r²SCAN", "before_relaxation": {"source": "a calculated one from the Alexandria database", "space_group": "P-31c", "cell": {"a": 5.284, "c": 8.818}, "sites": [["Bi", "2c", "1/3", "2/3", 0.25], ["Mg", "2b", 0, 0, 0], ["Mn", "2d", "2/3", "1/3", 0.25], ["O", "12i", 0.0315, 0.3621, 0.6282]]}}, "notes_on_the_results": {"notes": ["The crystal's relaxation began in space group P-31c with 18 atoms in the primitive cell, and didn't keep that symmetry.", "Through its 6 O, each Bi shares edges with 3 Mn, and corners with 6 Mg. Through its 6 O, each Mg shares corners with 6 Bi and 6 Mn. Through its 6 O, each Mn shares edges with 3 Bi, and corners with 6 Mg.", "The formation energy is relative to rhombohedral Bi, hcp Mg, antiferromagnetic δ-Mn (lower in r²SCAN than its usual form) and O₂ molecules.", "Against the structure on which the magnetic orders were first compared, the lowest one's relaxation strains the crystal by up to 3.4% and shifts atoms by up to 0.14 Å.", "The band gap is indirect, from the zone-boundary point k = (0.5, 0.5, 0.5) to a point near k = (0.07, 0.2, 0.47). Both edges of the gap belong to the minority spin. The least direct gap within one spin lies at the zone-boundary point k = (0.5, 0.5, 0.5). Here k is in the reciprocal axes of the conventional cell.", "Spin–orbit coupling changes the gap by at most a third, and on average narrows the direct gaps by under a third of the least one, so the bands are taken not to be inverted by it. Its band edges weren't searched for again with spin–orbit coupling, so its gap with that may be too wide.", "Without a U, the gap in r²SCAN of a compound with moments on an open d shell can be several times too narrow."]}, "run_times": {"relaxation_and_ground_state": ["The learned potential PET-OMat, first guess at the structure, which DFT may not use (18 atoms): 12 s on 4 vCPUs (AMD EPYC).", "r²SCAN single point, 5 runs (18 atoms): from 9 s (196 k-points, light settings) to 26 s (144 k-points, spin-polarised, light settings) on 4 vCPUs (AMD EPYC), summing to 76 s.", "r²SCAN single point, 18 runs (spin-polarised): from 7 s (18 atoms, 196 k-points, light settings) to 4.1 min (36 atoms, 300 k-points) on 16 vCPUs (AMD EPYC), summing to 13 min.", "r²SCAN relaxation, 7 runs (spin-polarised): from 20 s (18 atoms, 245 k-points, 7 steps) to 4.2 min (36 atoms, 100 k-points, 21 steps) on 16 vCPUs (AMD EPYC), summing to 12 min.", "r²SCAN single point with band energies, 4 runs (36 atoms, spin-polarised): from 25 s (40 k-points, bands at 17 k-points) to 2.8 min (300 k-points, bands at 197 k-points) on 16 vCPUs (AMD EPYC), summing to 7.0 min.", "r²SCAN+SOC single point with band energies (36 atoms, 40 k-points, bands at 17 k-points): 94 s on 16 vCPUs (AMD EPYC).", "Together these used 8.9 vCPU-hours."]}}